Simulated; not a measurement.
{"what": "the S 2p, Ga 2p, Al 2p and O 1s XPS lines at a defect", "defect": "a dangling bond on N, backed by two Ga and one Al", "passivant": "S in place of the N", "place": "1.3 Å into the Al₀.₂₅Ga₀.₇₅N from interface 2, the N face, (000-1), of Al₀.₂₅Ga₀.₇₅N under Al₂O₃", "stack": "Al₂O₃ on Al₀.₂₅Ga₀.₇₅N(0001)", "series": ["XPS lines: one dangling bond's passivants (at H167, a dangling bond on N, backed by two Ga and one Al) in a stack of Al₂O₃ on Al₀.₂₅Ga₀.₇₅N(0001), by the passivant", "XPS lines: S in place of the N on the dangling bonds in a stack of Al₂O₃ on Al₀.₂₅Ga₀.₇₅N(0001)"], "model": "The clean cell has 285 atoms and is 11.5 × 11.5 Å in the plane. It repeats 13 Å of Al₀.₂₅Ga₀.₇₅N and 11 Å of amorphous Al₂O₃, with no vacuum. The cell is a periodic stack of 13 Å of Al₀.₂₅Ga₀.₇₅N(0001), at GaN's r²SCAN lattice in the plane, and 11 Å of amorphous Al₂O₃, of about 3.2 g/cm³. The alloy's Al atoms lie at random, while its band edges are those of an ordered crystal. The channel's two faces have 12 N–Al, 10 Ga–O, 4 Al–O, 3 N–H and 1 Ga–H bonds. The film has just enough oxygen to close every shell. The learned potentials NEP89 and PET-MAD melted the film and cooled it over about 110 ps, with restraints that kept the faces' chosen bonds, the layers and a small dipole, and hindered its crystallising. It was chosen from several such quenches for a clean gap and a weak field in the channel, in r²SCAN, as Al₂O₃ on GaN(0001), whose elements were then changed. r²SCAN made and undid 24 defects in it, to let it settle, and relaxed its atoms and its period. A real interface has many local structures, and this is only one model. The disorder of so small a cell leaves a built-in field of about 0.6 V/nm in the film, in HSE06, which shifts its levels with depth. The Al₂O₃ has partly ordered, following the crystal, with its O in five planes, so it is no true glass, though its band edges are taken as the glass's.", "method": "XPS binding energies by ΔSCF in VASP 6.6.1, with plane waves to 420 eV and PAW potentials, in the screened hybrid HSE06, the meta-GGA r²SCAN and the GGA PBEsol, each self-consistent. A binding energy is the total energy with one core electron taken from one atom, less the ground state's, with the atoms held. The valence electrons relax about the hole. The hole is spherical and has no spin, and the other core electrons are frozen, so there are no multiplets, spin–orbit splittings, satellites or widths. The structures were relaxed beforehand in our DFT code's HSE06. The runs have the one k-point (¼, ¼, ¼). The electron leaves the cell, and the hole's periodic images are removed by this study's own solution of Komsa and Pasquarello's model, with the layers' calculated optical permittivities. That leaves a lone hole at its nearest interface, with the thick layer on each side going on for ever, and with any layer of under 8.5 Å between them as it is. No layer has free carriers. The defect has the lowest form that a search found near its site, from starts that were built by rule or proposed by learned potentials. It's named as it was built, and its bonds show what it became. Only a few of the added and near atoms have a hole. Most near ones were picked for a bond to an added atom or for the largest change of their potential in our DFT code, so they aren't typical. Each charge has the spin that a search for lower electronic states found in our DFT code, and keeps it with the hole. Of the charges that stayed at the defect, those given are up to three that HSE06 has lowest as the Fermi level crosses the gap of Al₀.₂₅Ga₀.₇₅N, with the one at its top, and the neutral one of a bare O vacancy. None under −4 was tried, and those over +4 only for some impurities and added protons. The defect's own images are removed by that model too, with static permittivities, and its cell is lined up with the clean stack at the far atoms. The PAW files are Al_GW, Ga_d, H, N, O and S_GW. VASP's warning from BRMIX comes once, as a charged cell's run starts from neutral atoms' densities, and is harmless there. Where mixing didn't settle, a run went on by direct minimisation, and any error from FEXCP is that first try's.", "known_errors": "Against measurements, this study's HSE06 values (r²SCAN's at metals) were off on average by 0.32 eV (28.4%) in 55 shifts of atoms at interfaces or defects (with the right sign in 50 of the 51 of 0.3 eV or more), 0.33 eV (12.1%) in 16 shifts between layers (with the right sign in 16 of the 16 of 0.3 eV or more) and 0.42 eV (42% of a typical shift of 1 eV) in 38 lines counted from another element's or from a metal's Fermi level. Our marks are 25% with nine right signs in ten for each of the first two groups, and 0.5 eV for the third. By those, the first misses. Without GeO₂'s values, whose miss led us to change Ge's PAW file, the first group was 0.29 eV (26.6%) off, and the first misses. 49 more measured values have no calculated one. A measured peak's assignment to a bonding is itself often inferred, and some were measured on another shell, as Ga's and Ge's 3d. Of the shifts in the first two groups, Ga's 6 were 0.39 eV (55%) off, too small; O's 12 were 0.50 eV (32.1%) off. As a test of the frozen core, HSE06's shifts between gas molecules were set against all-electron ΔSCF in PySCF: S 2p was, on average over 2 shifts, 0.52 eV (7%) too large; Ga 2p was, on average over 2 shifts, 0.08 eV (5%) too large; Al 2p was, on average over 2 shifts, 0.15 eV (12%) off; O 1s was, on average over 15 shifts, 0.02 eV (1%) off. In r²SCAN, a cell of twice the area moved six shifts in three clean stacks by up to 0.04 eV (4% of a shift of 1 eV), and a 4 × 4 mesh of k-points by up to 0.01. A shift between two layers includes this model's interface dipole. Its error can only be judged from the band offsets, which have the functional's own error too. In our DFT code's HSE06 its barrier for holes from Al₀.₂₅Ga₀.₇₅N into amorphous Al₂O₃, at its (0001) face, is 0.77 eV (77%) under the median of 2 laboratories' measurements. Over this study's defects the size checks average 0.02, 0.03 and 0.07 eV at charges 0, ±1 and ±2 (about 9, 3 and 6% of the initial-state changes), though far-reaching forms have none. At ±3 and ±4, where few have one, the correction for the defect's images averages 0.4 eV (25%). No higher charge has one, so those are the least sure. ", "conventions": "A shift is positive where the binding energy is higher, and counts from a layer's mean line in the clean stack: Ga 2p and Al 2p from that of the Al₀.₂₅Ga₀.₇₅N and O 1s from that of the amorphous Al₂O₃. A mean line is that of the layer's regular inner atoms, with their mean initial state and the mean screening of up to three of them. A shift's initial-state part is that of the core's Kohn–Sham level in the ground state, and its final-state part is the rest, which comes from how the hole is screened. Each binding energy is calculated as a difference from the same line in a gas, and put on an absolute scale by the measured S 2p₃/₂ at 170.2 eV in H₂S (as given in Jolly, Lawrence Berkeley Laboratory report LBL-2565, 1974), Al 2p at 79.33 eV in Al(C₅H₇O₂)₃ (as given in Schaaf, Lawrence Berkeley Laboratory preprint LBL-4176, 1975, on an old scale that is probably about 0.2 eV low) and O 1s at 539.9 eV in H₂O (as given in Huang, J. Chem. Theory Comput., 20, 7990, 2024). A shift uses no measured value. The valence edge of Al₀.₂₅Ga₀.₇₅N is its bulk's, at the layer's middle in the clean stack, in each functional's own bands, and a crystal's includes spin–orbit coupling. Its distance from this cell's last filled level is our DFT code's, with r²SCAN's for PBEsol. A measurement from the Fermi level is higher by that level's height over the edge. An IAO charge is an atom's charge in our DFT code's intrinsic atomic orbitals, in HSE06, without the hole. Atoms keep their numbers in the clean stack. A depth counts from the plane that divides two layers, which an interface's own atoms can lie on either side of. Interface 1 is the Ga face, (0001), of Al₀.₂₅Ga₀.₇₅N under Al₂O₃. Interface 2 is the N face, (000-1), of Al₀.₂₅Ga₀.₇₅N under Al₂O₃. Added atoms follow the last. A change is an atom's binding energy with the defect, less its own in the clean stack. Places in Å count from the defect's centre, with z across the layers.", "mean_lines_of_the_clean_stack": [{"line": "Al 2p", "layer": "Al₀.₂₅Ga₀.₇₅N", "inner_atoms": 11, "of_which_a_hole_counts_in_the_mean": 1, "shift_eV": "the zero", "Al 2p binding energy from the valence edge of Al₀.₂₅Ga₀.₇₅N, eV": {"HSE06": 71.44, "r²SCAN": 71.99, "PBEsol": 72.3}, "standard_deviation_of_their_initial_state_shifts_in_PBEsol_eV": 0.08, "slope_of_the_layer's_initial_state_shifts_along_z_in_PBEsol_eV_per_nm": -0.04, "part of the line that is screening by the other layers, in the continuum model, eV": 0.04}, {"line": "Ga 2p", "layer": "Al₀.₂₅Ga₀.₇₅N", "inner_atoms": 34, "of_which_a_hole_counts_in_the_mean": 1, "shift_eV": "the zero", "Ga 2p binding energy from the valence edge of Al₀.₂₅Ga₀.₇₅N, less that of gaseous GaCl₃ from the vacuum, eV": {"HSE06": -11.24, "r²SCAN": -10.66, "PBEsol": -10.32}, "standard_deviation_of_their_initial_state_shifts_in_PBEsol_eV": 0.05, "slope_of_the_layer's_initial_state_shifts_along_z_in_PBEsol_eV_per_nm": -0.04, "part of the line that is screening by the other layers, in the continuum model, eV": 0.03}, {"line": "Al 2p", "layer": "amorphous Al₂O₃", "inner_atoms": 27, "of_which_a_hole_counts_in_the_mean": 3, "shift_eV": {"HSE06": 1.28, "r²SCAN": 1.3, "PBEsol": 1.19}, "Al 2p binding energy from the valence edge of Al₀.₂₅Ga₀.₇₅N, eV": {"HSE06": 72.72, "r²SCAN": 73.29, "PBEsol": 73.49}, "standard_deviation_of_their_initial_state_shifts_in_PBEsol_eV": 0.39, "slope_of_the_layer's_initial_state_shifts_along_z_in_PBEsol_eV_per_nm": 0.51, "part of the line that is screening by the other layers, in the continuum model, eV": -0.08}, {"line": "O 1s", "layer": "amorphous Al₂O₃", "inner_atoms": 40, "of_which_a_hole_counts_in_the_mean": 3, "shift_eV": "the zero", "O 1s binding energy from the valence edge of Al₀.₂₅Ga₀.₇₅N, eV": {"HSE06": 528.96, "r²SCAN": 529.58, "PBEsol": 529.88}, "standard_deviation_of_their_initial_state_shifts_in_PBEsol_eV": 0.44, "slope_of_the_layer's_initial_state_shifts_along_z_in_PBEsol_eV_per_nm": 0.51, "part of the line that is screening by the other layers, in the continuum model, eV": -0.09}], "the_same_atoms_in_the_clean_stack": [{"atom": "Ga19", "place": "1.7 Å into the Al₀.₂₅Ga₀.₇₅N from interface 2", "bonds_angstrom": {"N14": 1.937, "N34": 1.942, "N5": 1.96, "N4": 1.961}, "iao_charge": 0.85, "Ga 2p shift, eV": {"HSE06": 0.19, "r²SCAN": 0.18, "PBEsol": 0.18}, "parts_of_PBEsol's_shift_eV": {"initial_state": 0.11, "final_state": 0.07}}, {"atom": "Al22", "place": "1.6 Å into the Al₀.₂₅Ga₀.₇₅N from interface 2", "bonds_angstrom": {"N8": 1.886, "N37": 1.889, "N4": 1.905, "N9": 1.91}, "iao_charge": 1.1, "Al 2p shift, eV": {"HSE06": 0.17, "r²SCAN": 0.17, "PBEsol": 0.16}, "parts_of_PBEsol's_shift_eV": {"initial_state": 0.06, "final_state": 0.1}}, {"atom": "O264", "place": "1.3 Å into the amorphous Al₂O₃ from interface 2", "bonds_angstrom": {"Al208": 1.758, "Al195": 1.852, "Al226": 1.853}, "bond_angles_degrees": [108, 112, 122], "iao_charge": -0.89, "O 1s shift, eV": {"HSE06": 0.59, "r²SCAN": 0.57, "PBEsol": 0.53}, "parts_of_PBEsol's_shift_eV": {"initial_state": 0.61, "final_state": -0.08}}], "with_the_defect": [{"charge": "0", "net_spin_moment_mu_B": 0, "Fermi levels at which our DFT code's HSE06 has it lowest of the charges that stayed at the defect, in eV over the valence edge of Al₀.₂₅Ga₀.₇₅N where that layer comes nearest, in a gap of 3.71 eV": [0.0, 3.71], "place": "0.6 Å into the Al₀.₂₅Ga₀.₇₅N from interface 2", "new_bonds_angstrom": {"Ga18–S286": 2.26, "Ga19–S286": 2.26, "Al22–S286": 2.24}, "atoms_with_a_hole": [{"atom": "S286", "which": "added", "place": "0.6 Å into the Al₀.₂₅Ga₀.₇₅N from interface 2", "bonds_angstrom": {"Al22": 2.236, "Ga18": 2.26, "Ga19": 2.262}, "bond_angles_degrees": [100, 101, 102], "iao_charge": -0.23, "S 2p₃/₂ binding energy from the valence edge of Al₀.₂₅Ga₀.₇₅N, eV": {"HSE06": 159.91, "r²SCAN": 160.41, "PBEsol": 160.77}}, {"atom": "Ga19", "which": "bonded to the added S", "place": "1.7 Å into the Al₀.₂₅Ga₀.₇₅N from interface 2", "bonds_angstrom": {"N14": 1.919, "N34": 1.934, "N5": 1.945, "S286": 2.262}, "iao_charge": 0.73, "Ga 2p shift, eV": {"HSE06": 0.26, "r²SCAN": 0.26, "PBEsol": 0.24}, "parts_of_PBEsol's_shift_eV": {"initial_state": 0.34, "final_state": -0.1}, "change_eV": {"HSE06": 0.07, "r²SCAN": 0.07, "PBEsol": 0.06}, "parts_of_PBEsol's_change_eV": {"initial_state": 0.23, "final_state": -0.17}}, {"atom": "Al22", "which": "bonded to the added S", "place": "1.7 Å into the Al₀.₂₅Ga₀.₇₅N from interface 2", "bonds_angstrom": {"N8": 1.869, "N37": 1.879, "N9": 1.888, "S286": 2.236}, "iao_charge": 0.97, "Al 2p shift, eV": {"HSE06": 0.21, "r²SCAN": 0.19, "PBEsol": 0.18}, "parts_of_PBEsol's_shift_eV": {"initial_state": 0.2, "final_state": -0.02}, "change_eV": {"HSE06": 0.04, "r²SCAN": 0.02, "PBEsol": 0.02}, "parts_of_PBEsol's_change_eV": {"initial_state": 0.14, "final_state": -0.12}}, {"atom": "O264", "which": "2.9 Å from the defect's centre", "place": "1.3 Å into the amorphous Al₂O₃ from interface 2", "bonds_angstrom": {"Al208": 1.743, "Al226": 1.832, "Al195": 1.847}, "bond_angles_degrees": [110, 114, 126], "iao_charge": -0.9, "O 1s shift, eV": {"HSE06": 0.4, "r²SCAN": 0.38, "PBEsol": 0.36}, "parts_of_PBEsol's_shift_eV": {"initial_state": 0.41, "final_state": -0.05}, "change_eV": {"HSE06": -0.19, "r²SCAN": -0.2, "PBEsol": -0.17}, "parts_of_PBEsol's_change_eV": {"initial_state": -0.2, "final_state": 0.03}}], "near_atoms_angstrom": {"S286": [0.0, 0.0, 0.0], "Al22": [1.9, 0.54, 1.04], "Ga18": [-0.54, -1.95, 1.0], "Ga19": [-1.47, 1.38, 1.03], "O264": [-2.19, -0.36, -1.92], "O242": [0.66, 2.07, -2.03], "N8": [3.04, -0.79, 0.39], "O245": [1.69, -1.62, -2.18], "N5": [-0.95, 3.08, 0.25], "N3": [0.81, -3.12, 0.3], "N9": [2.24, 2.3, 0.43], "N13": [-2.29, -2.31, 0.3], "N14": [-3.22, 0.79, 0.5], "N37": [1.69, 0.5, 2.91], "N33": [-0.49, -1.78, 2.93], "N34": [-1.35, 1.25, 2.96], "Al280": [3.08, -0.81, -1.48]}, "PBEsol's initial-state changes of the near atoms' lines, with no hole, eV": {"Al22 2p": 0.14, "Ga18 2p": 0.2, "Ga19 2p": 0.23, "O264 1s": -0.2, "O242 1s": -0.16, "N8 1s": -0.01, "O245 1s": -0.1, "N5 1s": 0.01, "N3 1s": 0.01, "N9 1s": 0.0, "N13 1s": 0.0, "N14 1s": 0.03, "N37 1s": 0.12, "N33 1s": 0.12, "N34 1s": 0.14, "Al280 2p": 0.02}}], "agreement_of_the_functionals_on_the_changes": {"margin": 0.1, "all methods": {"on_each_atom's_sign": {"agree": 1, "disagree": 0, "too_close_to_tell": 2}, "on_each_pair's_order": {"agree": 2, "disagree": 0, "too_close_to_tell": 1}}, "r²SCAN against HSE06": {"on_each_atom's_sign": {"agree": 1, "disagree": 0, "too_close_to_tell": 2}, "on_each_pair's_order": {"agree": 2, "disagree": 0, "too_close_to_tell": 1}, "mean_difference": -0.01, "mean_absolute_difference_as_percent_of_the_mean_size": null, "mean_absolute_difference_in_changes_between_atoms_as_percent_of_their_mean_size": 7.7}, "PBEsol against HSE06": {"on_each_atom's_sign": {"agree": 1, "disagree": 0, "too_close_to_tell": 2}, "on_each_pair's_order": {"agree": 2, "disagree": 0, "too_close_to_tell": 1}, "mean_difference": -0.00333, "mean_absolute_difference_as_percent_of_the_mean_size": null, "mean_absolute_difference_in_changes_between_atoms_as_percent_of_their_mean_size": 15.4}}, "median minutes for one hole on 32 CPUs, with each functional starting from the last one's orbitals": {"PBEsol": 4.3, "r²SCAN": 5.4, "HSE06": 37.0}, "run_times": ["single points of the ground state in VASP, in PBEsol, then r²SCAN, then HSE06, 2 runs (284 to 285 atoms): 2,795 to 2,915 s each on 32 vCPUs (AMD EPYC, Intel Xeon).", "single points with a core hole in VASP, in PBEsol, then r²SCAN, then HSE06, 15 runs (284 to 285 atoms): 2,008 to 20,908 s each on 32 vCPUs (AMD EPYC, Intel Xeon)."]}